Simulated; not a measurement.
{"formula": "CaGa2Se4", "space_group": "Cccm", "property": "large polarons", "method": {"name": "r²SCAN+rVV10, by Fröhlich's model and Feynman's solution of it, from the band masses, the Born charges and the vibrations at Γ, with the response to a field in r²SCAN", "program": "dft", "known_error": "In our tests on six simple semiconductors and halides, the electrons' coupling lay within 20% of the value that follows from measurements in five (listed by Devreese, arXiv:cond-mat/0004497) and was half of it in CuCl (whose measured phonon we took from memory), and holes, edges of d or f bands and compounds of Pb, Bi or Po weren't tested."}, "notes": ["Spin–orbit coupling is left out. Where an edge is made of the levels of Se, other than s levels, it can change that carrier's mass severalfold, and the other values change with the mass.", "Masses are in electron masses, at the polar phonons' energy from each band edge, and α is the Fröhlich coupling. The model leaves out short-range forces, which can trap a carrier whatever its α.", "Here k is in the reciprocal vectors of the cell that is given.", "The remaining notes are on the crystal's structure and ground state.", "The gap in r²SCAN+rVV10 is typically 20 to 30% too narrow, by our tests."], "values": {"electron_frohlich_coupling": 0.985, "electron_polaron_binding_meV": 28, "electron_polaron_mass_m_e": 0.43, "hole_frohlich_coupling": null, "hole_polaron_binding_meV": null, "hole_polaron_mass_m_e": null, "mean_longitudinal_polar_phonon_meV": 28}, "structure": {"cell": {"a": 6.252, "b": 10.542, "c": 10.581}, "sites": [["Ca", "4a", 0, 0, 0.25], ["Ga", "8l", 0.0018, 0.2639, 0], ["Se", "8k", 0.25, 0.25, 0.1746], ["Se", "8l", 0.2296, 0.9236, 0]], "relaxed_in": "r²SCAN+rVV10", "starting_structure": "a calculated one from the Alexandria database"}, "ground_state": {"method": "r²SCAN+rVV10", "program": "dft", "energy_above_hull_meV_per_atom": 10, "magnetic_order": "none"}, "notes_on_the_results": {"notes": ["ε∞ is 6.34 and ε₀ is 11.7, and 1/ε∞ − 1/ε₀, as a mean over directions, is 0.0724. The longitudinal polar modes that screen most lie between 19 and 35 meV.", "Electrons, at the zone-boundary point k = (0, 1, 0): the conductivity mass is 0.36, and α uses ⟨√m⟩² = 0.36. Summed over the polar modes, α is 0.98, and with a mean phonon of 28 meV the length √(ħ/2mω) is 19.5 Å. The polaron is bound by 27.6 meV, and its mass is 0.43.", "Holes, at the zone-boundary point k = (0, 0, 0.5): the conductivity mass is 0.63, and α uses ⟨√m⟩² = 0.68, over 2 bands. Summed over the polar modes, α is 1.32, and with a mean phonon of 28 meV the length √(ħ/2mω) is 14.2 Å. The polaron is bound by 37.4 meV, and its mass is 0.83. With the band's anisotropy, the coupling is taken to add to the polaron's mass as α = 1.55 would in a round band. By direction and band, the masses run from about 0.31 to 1.4 or more, so one mass stands for them only roughly. None of these numbers for the holes counts as a value, since in r²SCAN+rVV10 another valley at a point near k = (0, 0.49, 0), or a flat stretch of the band, lies within 0.05 eV of their edge, and the model leaves that out.", "The remaining notes are on the crystal's structure and ground state.", "The crystal lies 10 meV per atom above another structure of this formula, a measured one (COD 1537523) in space group Fddd."]}, "run_times": {"this_property": ["r²SCAN+rVV10 finite-difference Γ-point phonons with their ground state (14 atoms, 48 k-points): 95 s on 16 vCPUs (Intel Xeon).", "r²SCAN DFPT permittivity and Born charges with their ground state (14 atoms, 48 k-points, further k-points of its own for the field's response): 40 s on 16 vCPUs (Intel Xeon).", "r²SCAN+rVV10 single point with band energies, 2 runs (14 atoms, 32 k-points, bands at 56 k-points): 15 to 19 s each on 16 vCPUs (Intel Xeon).", "r²SCAN+rVV10 single point with band energies, 3 runs (14 atoms, 32 k-points): from 13 s to 16 s (both of those: bands at 10 k-points) on 4 vCPUs (Intel Xeon), summing to 44 s.", "Together these used 48 vCPU-minutes."]}}